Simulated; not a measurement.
{"formula": "ScTaRu2", "space_group": "P4/mmm", "property": "orbital make-up of the electronic states", "method": {"name": "r²SCAN, with Löwdin's projections of the states", "program": "our DFT code", "known_error": "In our tests on 61 crystals, our DFT code and VASP agreed within 0.05 eV on a centre and 1 point on a share nine times in ten, but another choice of orbitals often changes a share by 10 to 60% of itself, and typically moves a centre by 0.1 eV, or by 0.3 for an early metal's d and 0.7 for a metal's p."}, "notes": ["Our DFT code projects the states on free atoms' orbitals, made orthogonal by Löwdin's method, and our own script averages over energy, so counts and shares are approximate.", "A shell's centre is the mean energy of the middle 80% of its filled states, over all its element's atoms, and its marks are the means around their 10% and 90% points. Its count includes its share of the bonds, so a formally empty shell has one too.", "Energies are from the Fermi level, and states are counted down to −12 eV, or −17 for Sc 3d and Ta 5d. A shell may have gaps between its marks, so its centre is a mean and needn't be a level. Weight in a distant band can pull a mark far out, and the centre too.", "Densities of states are of both spins, and are converged to about 5%, except beside narrow peaks and in dips. Those at the Fermi level are averaged over about 0.1 eV, so beside a steep edge they take in its tail.", "The rest of the states lies in shells that aren't named, such as most elements' outer s, or in no orbital, as between the atoms. Most metals' empty p shells aren't projected on, so their neighbours' counts and shares take in part of that weight.", "The d shell of Sc is wide enough to take in part of the neighbours' states, so its weight in the filled states and at the Fermi level can be too high.", "These states are calculated without spin–orbit coupling, which would split Ta 5d."], "structure": {"cell": {"a": 3.165, "c": 6.397}, "sites": [["Sc", "1a", 0, 0, 0], ["Ta", "1b", 0, 0, 0.5], ["Ru", "2h", 0.5, 0.5, 0.2623]], "relaxed_in": "r²SCAN", "starting_structure": "a calculated one from the Open Quantum Materials Database"}, "values": {"filled_shells": {"Sc 3d": {"electrons_per_atom": 1.8, "centre_eV": -2.52, "lower_mark_eV": -4.5, "upper_mark_eV": -1.0}, "Ta 5d": {"electrons_per_atom": 3.7, "centre_eV": -3.57, "lower_mark_eV": -5.1, "upper_mark_eV": -1.4}, "Ru 4d": {"electrons_per_atom": 7.4, "centre_eV": -2.98, "lower_mark_eV": -4.7, "upper_mark_eV": -1.6}}, "states_at_the_fermi_level_per_eV_per_atom": 0.18, "mean_states_per_eV_per_atom_in_ranges_from_the_fermi_level": {"−1.5 to 0 eV": 0.44, "−0.3 to 0 eV": 0.18, "0 to 0.3 eV": 0.21, "0 to 1.5 eV": 0.91}, "shares_at_the_fermi_level_percent": {"Ru 4d": 34, "Ta 5d": 26, "Sc 3d": 17, "the rest": 22}, "states_at_the_fermi_level_per_eV_per_atom_of_its_element": {"Sc 3d": 0.12, "Ta 5d": 0.18, "Ru 4d": 0.12}}, "ground_state": {"method": "r²SCAN", "program": "our DFT code", "energy_above_hull_meV_per_atom": 0, "magnetic_order": "none"}, "notes_on_the_results": {"notes": ["Within 1.5 eV of the Fermi level the density of states, per eV and atom and averaged over about 0.1 eV, is highest (1.64) at the upper end of that range. Within 1.5 eV of the Fermi level it is lowest (0.15) at −0.05 eV."]}, "run_times": {"this_property": ["Our DFT code, r²SCAN single point with density of states (4 atoms, 726 k-points, 4,851-point k-mesh for the density of states): 19 s on 4 vCPUs (AMD EPYC)."]}}